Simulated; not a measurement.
{"formula": "SbBrF8", "space_group": "Pcca", "property": "Bader charges", "method": {"name": "r²SCAN+rVV10, with Bader's analysis of the density", "program": "our DFT code", "known_error": "In our tests on over 100 crystals, our DFT code's and VASP's mean charges of an element differed by 0.01 e in the median, and by about 0.3 e at most, in perchlorates, where our DFT code's match a calculation with all the electrons."}, "notes": ["Sites are numbered by element in the order of the structure's list, and are given only where an element's atoms differ by 0.05 e or more.", "A Bader charge is not an oxidation state: in a salt it's usually smaller, and in an alloy it also counts how the atoms share the space.", "Our own script averages the atoms' charges, and gives any maximum of the density on a bond between two like atoms of a non-metal or metalloid to those atoms.", "The values leave out spin–orbit coupling.", "The remaining notes are on the crystal's structure and ground state.", "In a crystal of molecules, the gap in r²SCAN+rVV10 was typically 35 to 45% narrower than by G₀W₀ in our tests."], "structure": {"cell": {"a": 9.727, "b": 5.764, "c": 10.623}, "sites": [["Sb", "4c", 0, 0.3948, 0.25], ["Br", "4d", 0.25, 0, 0.0334], ["F", "8f", 0.1029, 0.3756, 0.3988], ["F", "8f", 0.1124, 0.1428, 0.1836], ["F", "8f", 0.1186, 0.3832, 0.6817], ["F", "8f", 0.1393, 0.1168, 0.922]], "relaxed_in": "r²SCAN+rVV10", "starting_structure": "a measured one from the Crystallography Open Database"}, "values": {"mean_charges_e": {"Sb": 3.4, "Br": 1.69, "F": -0.64}, "charges_of_unlike_sites_e": {"F1": -0.69, "F2": -0.69, "F3": -0.7, "F4": -0.46}, "mean_basin_volumes_Å3": {"Sb": 8.2, "Br": 16.9, "F": 15.4}}, "ground_state": {"method": "r²SCAN+rVV10", "program": "our DFT code", "energy_above_hull_meV_per_atom": 0, "magnetic_order": "none"}, "notes_on_the_results": {"notes": ["The remaining notes are on the crystal's structure and ground state.", "Its volume ends 7% smaller than in the measured structure from which it began. The calculation leaves out thermal and zero-point expansion."]}, "run_times": {"this_property": ["Our DFT code, r²SCAN+rVV10 single point with Bader charges (40 atoms, 72 k-points): 30 s on 16 vCPUs (Intel Xeon)."]}}